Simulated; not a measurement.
{"series": "C (between the sites) paired with another guest in fcc-Co", "what_changes": "the other guest", "about": "These values are gathered from the members' own records, and the series may have further members that aren't given here. A pair of members is compared in the methods that have both. The methods disagree on it if two put it in opposite orders, each by more than any stated margin, and it's otherwise too close to tell if one is within that margin. Signs are counted likewise. A percentage is null where the mean size is within the margin. Agreement between methods doesn't show that they're right.", "quantities": [{"quantity": "the greatest binding energy among the forms calculated, positive where the two attract, in eV", "methods_and_checks": ["Plane-wave PAW DFT in VASP 6.6.1, at 0 K and with no zero-point energy, in one periodic supercell of the ideal crystal. The learned potential PET-MAD proposed starts, and r²SCAN relaxed them. PBEsol and RPBE are single points on those structures, scaled to each one's own volume, and might themselves prefer others. All three share r²SCAN's corrections for a denser k-mesh and for elastic images. Against five measured pairs of substitutional metals in Cu and Ag, r²SCAN's mean error is 0.03 eV (29%), and it missed our mark on their differences, so close members may be out of order. It binds six measured pairs with interstitial guests in Nb and Ta 8 to 80% too weakly, which met our mark for two interstitials, and missed it for an interstitial with a substitutional guest. Compounds haven't been checked. In three tests in Al and Cu, a larger cell moved r²SCAN's values by 0.001 to 0.08 eV (2 to 60%). r²SCAN overstates cobalt's moment, which may shift these energies. In this host it often binds close pairs with C or N far more strongly than the other two methods, by enough to change the sign."], "members": [{"member": "C (between the sites)", "note": "r²SCAN's are 3.72 Å apart. Its own record lists doubts.", "r²SCAN": 0.158, "PBEsol": -0.041, "RPBE": -0.026}, {"member": "Cu (in place of Co)", "note": "r²SCAN's are 3.04 Å apart. Its own record lists doubts.", "r²SCAN": 0.055, "PBEsol": 0.047, "RPBE": 0.048}, {"member": "H (between the sites)", "note": "r²SCAN's are 3.56 Å apart. Its own record lists doubts.", "r²SCAN": 0.077, "PBEsol": 0.015, "RPBE": 0.031}, {"member": "Mn (in place of Co)", "note": "r²SCAN's are 1.95 Å apart. Its own record lists doubts.", "r²SCAN": 0.237, "PBEsol": 0.135, "RPBE": 0.113}, {"member": "N (between the sites)", "note": "r²SCAN's are 3.70 Å apart. Its own record lists doubts.", "r²SCAN": 0.205, "PBEsol": -0.036, "RPBE": -0.004}, {"member": "O (between the sites)", "note": "r²SCAN's are 2.58 Å apart. Its own record lists doubts.", "r²SCAN": 0.034, "PBEsol": -0.047, "RPBE": -0.027}, {"member": "Ti (in place of Co)", "note": "r²SCAN's are 2.05 Å apart. Its own record lists doubts.", "r²SCAN": 0.304, "PBEsol": 0.121, "RPBE": 0.127}], "agreement": {"margin": 0.02, "all methods": {"on_each_member's_sign": {"agree": 3, "disagree": 3, "too_close_to_tell": 1}, "on_each_pair's_order": {"agree": 12, "disagree": 5, "too_close_to_tell": 4}}, "PBEsol against r²SCAN": {"on_each_member's_sign": {"agree": 3, "disagree": 3, "too_close_to_tell": 1}, "on_each_pair's_order": {"agree": 12, "disagree": 5, "too_close_to_tell": 4}, "mean_difference": -0.125, "mean_absolute_difference_as_percent_of_the_mean_size": 81.9, "mean_absolute_difference_in_changes_between_members_as_percent_of_their_mean_size": 82.6}, "RPBE against r²SCAN": {"on_each_member's_sign": {"agree": 4, "disagree": 2, "too_close_to_tell": 1}, "on_each_pair's_order": {"agree": 14, "disagree": 4, "too_close_to_tell": 3}, "mean_difference": -0.115, "mean_absolute_difference_as_percent_of_the_mean_size": 75.5, "mean_absolute_difference_in_changes_between_members_as_percent_of_their_mean_size": 76.7}}}, {"quantity": "the binding energy of the closest form calculated (r²SCAN's lowest of any within 0.15 Å of the least distance), positive where the two attract, in eV", "methods_and_checks": ["Plane-wave PAW DFT in VASP 6.6.1, at 0 K and with no zero-point energy, in one periodic supercell of the ideal crystal. The learned potential PET-MAD proposed starts, and r²SCAN relaxed them. PBEsol and RPBE are single points on those structures, scaled to each one's own volume, and might themselves prefer others. All three share r²SCAN's corrections for a denser k-mesh and for elastic images. Against five measured pairs of substitutional metals in Cu and Ag, r²SCAN's mean error is 0.03 eV (29%), and it missed our mark on their differences, so close members may be out of order. It binds six measured pairs with interstitial guests in Nb and Ta 8 to 80% too weakly, which met our mark for two interstitials, and missed it for an interstitial with a substitutional guest. Compounds haven't been checked. In three tests in Al and Cu, a larger cell moved r²SCAN's values by 0.001 to 0.08 eV (2 to 60%). r²SCAN overstates cobalt's moment, which may shift these energies. In this host it often binds close pairs with C or N far more strongly than the other two methods, by enough to change the sign."], "members": [{"member": "C (between the sites)", "note": "r²SCAN's are 2.68 Å apart. Its own record lists doubts.", "r²SCAN": 0.137, "PBEsol": -0.156, "RPBE": -0.092}, {"member": "Cu (in place of Co)", "note": "r²SCAN's are 1.93 Å apart. Its own record lists doubts.", "r²SCAN": -0.012, "PBEsol": -0.31, "RPBE": -0.257}, {"member": "H (between the sites)", "note": "r²SCAN's are 2.54 Å apart. Its own record lists doubts.", "r²SCAN": 0.032, "PBEsol": 0.015, "RPBE": 0.031}, {"member": "Mn (in place of Co)", "note": "r²SCAN's are 1.95 Å apart. Its own record lists doubts.", "r²SCAN": 0.237, "PBEsol": 0.135, "RPBE": 0.113}, {"member": "N (between the sites)", "note": "r²SCAN's are 2.65 Å apart. Its own record lists doubts.", "r²SCAN": 0.044, "PBEsol": -0.191, "RPBE": -0.128}, {"member": "O (between the sites)", "note": "r²SCAN's are 2.58 Å apart. Its own record lists doubts.", "r²SCAN": 0.034, "PBEsol": -0.192, "RPBE": -0.138}, {"member": "Ti (in place of Co)", "note": "r²SCAN's are 2.05 Å apart. Its own record lists doubts.", "r²SCAN": 0.304, "PBEsol": -0.187, "RPBE": -0.058}], "agreement": {"margin": 0.02, "all methods": {"on_each_member's_sign": {"agree": 1, "disagree": 4, "too_close_to_tell": 2}, "on_each_pair's_order": {"agree": 12, "disagree": 4, "too_close_to_tell": 5}}, "PBEsol against r²SCAN": {"on_each_member's_sign": {"agree": 1, "disagree": 4, "too_close_to_tell": 2}, "on_each_pair's_order": {"agree": 12, "disagree": 4, "too_close_to_tell": 5}, "mean_difference": -0.237, "mean_absolute_difference_as_percent_of_the_mean_size": 207.7, "mean_absolute_difference_in_changes_between_members_as_percent_of_their_mean_size": 128.7}, "RPBE against r²SCAN": {"on_each_member's_sign": {"agree": 2, "disagree": 4, "too_close_to_tell": 1}, "on_each_pair's_order": {"agree": 15, "disagree": 3, "too_close_to_tell": 3}, "mean_difference": -0.186, "mean_absolute_difference_as_percent_of_the_mean_size": 163.1, "mean_absolute_difference_in_changes_between_members_as_percent_of_their_mean_size": 94.6}}}]}